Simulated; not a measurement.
{"film": "amorphous Ga–Zn oxide (Ga:Zn = 2:1)", "defect": "an added H₂ molecule", "series": "H₂ molecules in amorphous Ga–Zn oxide (Ga:Zn = 2:1), from site to site", "method": "Plane-wave PAW DFT in our DFT code, at the one k-point (¼, ¼, ¼) and at the film's own fixed lattice. r²SCAN found the structures, with the middle of a smooth cutoff at 330 eV in the searches and then at 540 eV. HSE06, DD-PBE0 and HISS are single points at those structures, at 510 eV. DD-PBE0 has 1/ε∞ = 0.313 of exact exchange, by the film's calculated ε∞, and HISS is a double range-separated hybrid. An even number of electrons was relaxed without spin, and then tested for a lower magnetic state in r²SCAN, but in the hybrids only at saddles with a narrow gap. \"HSE06, relaxed\" is no single point, but has each structure converged again in HSE06. At each charge DFT relaxed starting structures about the site, and for a full shell that stayed there a learned potential proposed more. The lowest form at the site was taken, which needn't be the lowest in the cell. Where hops were searched, it then settled, step by step, into any lower minimum that it reaches with its electrons kept, either over less than 0.2 eV or, if that minimum is no hop away, by a way no higher than its lowest hop. Values are for the settled form unless they say otherwise. Only intact H₂ was searched, and a split pair may lie lower. Its turning is treated as a harmonic vibration, which is crude in a wide void. A formation energy has the Fermi level at the conduction edge, counts O from ½O₂ and H from ½H₂ at rest, and has Kumagai and Oba's correction for a charge's images. A level (q/q′) is the Fermi level at which those charges tie. Levels are counted from the same method's conduction edge in the perfect cell, with its atoms at rest, so a negative one is in the gap and a positive one in the band. That edge is at Γ, from a 2×2×2 mesh. Electrons that spread over more than a quarter of the atoms are the band's, and give no value. Atoms' shares and charges, lengths and harmonic wavenumbers are r²SCAN's. A free energy adds the ideal gas and three modes for each atom that comes or goes, and no other change in the film's vibrations or edges. To see whether the glass itself had relaxed, each full shell's form was undone, with any missing O put back in the best of up to 25 holes. A form one hop away wasn't, and may include such a gain. It's the end of one of the lowest few hops, and others may end lower. In, Ga and Zn count as bonded to O within 2.65, 2.35 and 2.5 Å, and to H within 2.45, 2.2 and 2.25. A bond to O is broken or made if it passes that by 0.15 Å on both sides. Coordinates are in Å from the O, the vacant site, the H or the middle of two H.", "film's_making": "The film is modelled by 8 cubic, periodic and stoichiometric cells of 168 atoms, with no surface and no hydrogen of their own. A learned potential cooled each from a melt, at 10 K/ps from 1,900 to 700 K, at no pressure. r²SCAN relaxed the cells to zero pressure, though a cube keeps a shear stress of about 1 GPa, and aged them: it put a vacancy (neutral, and +2) or a proton at each O, or a hydride beside each metal atom, relaxed, undid that and relaxed again, and kept any form that was over 0.04 eV lower with no O–O or metal–metal bond. A wider search can still find lower ones. A sputtered or ALD film isn't made so, and its structure may differ.", "known_errors": "At 34 sites r²SCAN's search was repeated with twice the effort and another seed. Of their 60 forms, 49 kept their energy within 0.05 eV. Seven came out lower, by up to 0.4 eV (about 30% of r²SCAN's gap), and four higher, by up to 0.75. Forms in five compositions were relaxed again in cells eight times as large, in r²SCAN at the lower cutoff and with no new search. Some bare vacancies then gave their electrons to the band, and fell by 0.4 to 1.5 eV (30% of r²SCAN's gap or more), so the small cell can hold forms that a film wouldn't. They were all three neutral ones whose filled level lay within 0.3 eV of the conduction edge, three of 13 from there to 0.7, and seven of nine at +1 within 0.6, but none of 13 deeper forms. With electrons kept at the defect, 39 levels moved by 0.05 eV (root mean square; 4% of that gap), and 81 formation energies by 0.06, but 20 others, in which more than five atoms move over 0.5 Å, by 0.18 (15%). At the same structures, 16 r²SCAN levels differed in VASP by 0.04 eV, and 40 formation energies by 0.07 (root mean squares; 3 and 5% of the gap). From each method's conduction edge, 29 levels lay on average 0.57 eV higher in r²SCAN than in the RPA with G₀W₀'s edge, and 0.40 higher in HSE06 (19 and 14% of G₀W₀'s gap). DD-PBE0's and HISS's differed from the RPA's by 2 and 5% of it (root mean squares), though their gaps are 17% wider.", "lab_check": "We found no measured energy of H₂ in such a film, so that is unchecked. In crystalline ZnO, r²SCAN's harmonic H–H stretch was 1.4% under the one that measured lines imply.", "cell": {"atoms": "Ga48 Zn24 O96", "side_Å": 12.77, "film's_density_g/cm³": 5.08}, "site": "cell 2, site 85, an O that was chosen beside its cell's widest void", "cell's_gap_eV": {"r²SCAN": 1.55, "HSE06": 2.74, "DD-PBE0": 4.08, "HISS": 3.7, "HSE06, relaxed": 2.79}, "charges": [{"charge": "0", "starting_structures": "33, of which 6 went to another place or bonding", "hydrogen_is": "H₂", "hydrogen": [{"nearest_O_Å": 2.307, "other_H_Å": 0.746, "Bader_charge_e": 0.0}, {"nearest_O_Å": 2.352, "other_H_Å": 0.746, "Bader_charge_e": -0.01}], "from_the_chosen_site_Å": 2.49, "film's_change": {"furthest_move": "O by 0.14 Å"}, "atoms_within_3.5_Å_xyz": "H -0.34 0.14 0.02; H 0.34 -0.14 -0.02; O -1.13 2.18 -0.74; Zn -0.65 -1.56 -1.95; O 2.04 0.12 1.59; O 1.23 -1.08 -2.22; O -0.74 -1.49 2.20; Ga 1.14 -1.43 2.18; O -2.14 -0.40 -1.88; Zn 0.88 1.45 2.46; O -1.14 -2.82 -0.39; Ga -1.77 1.33 -2.20; Ga -2.04 -2.19 1.07; O 1.88 -2.46 0.80; O -0.92 2.12 2.26; O 1.84 2.02 -1.78; Ga 1.40 0.63 -2.88; Zn 2.34 -2.29 -1.03", "H's_wavenumbers_cm⁻¹": [4332, 544, 507, 373, 326, 316], "formation_energy_eV": {"r²SCAN": 0.17, "HSE06": 0.28, "DD-PBE0": 0.25, "HISS": 0.21, "HSE06, relaxed": 0.28}, "to_add_for_a_free_energy_eV": {"for its H, against 0.05 bar of H₂": {"100 °C": 0.6, "250 °C": 0.8, "400 °C": 1.01}}}], "note_on_the_runs": "A run of rough relaxations has up to four, with the time of all and the steps of the longest.", "run_times": ["rough r²SCAN relaxations of a search, in our DFT code, 11 runs (168 to 170 atoms): 57 to 674 s each on 4 vCPUs (AMD EPYC, Intel Xeon).", "relaxations with a learned potential, and not DFT (170 atoms): 6 s on one shared H100.", "r²SCAN relaxation and single point, in our DFT code, 2 runs (168 to 170 atoms): 152 to 234 s each on 8 vCPUs (AMD EPYC, Intel Xeon).", "single points in HSE06, DD-PBE0, HISS, with the search for lower states, in our DFT code (170 atoms): 38 s on one H100.", "HSE06 relaxation and single point, in our DFT code (170 atoms): 25 s on one H100.", "r²SCAN force constants by finite differences, in our DFT code (170 atoms): 494 s on 8 vCPUs (AMD EPYC 9755).", "the molecule H₂ in each method, in our DFT code (2 atoms): 56 s on one H200.", "single points in HSE06, DD-PBE0, HISS, with the search for lower states, in our DFT code (168 atoms): 1,977 s on 16 vCPUs (Intel Xeon).", "HSE06 relaxation and single point, in our DFT code (168 atoms): 327 s on 16 vCPUs (AMD EPYC).", "single points in r²SCAN, HSE06, DD-PBE0, HISS, with the search for lower states, in our DFT code (168 atoms): 2,506 s on 32 vCPUs (AMD EPYC).", "single points in HSE06, with the search for lower states, in our DFT code (168 atoms): 42 s on one H100."]}